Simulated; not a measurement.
{"formula": "Ba2InF7", "space_group": "P2_1/c", "property": "infrared spectrum", "method": {"name": "r²SCAN, from the harmonic vibrations at Γ and the Born charges", "program": "dft", "known_error": "In our tests of r²SCAN on 200 measured infrared and Raman lines of 41 crystals, half of the frequencies were within 1.6% and nine in ten within 7%, soft ones worst, but no intensity was compared with a measurement."}, "notes": ["By symmetry, the optical modes are 30Ag + 30Bg, seen in Raman spectra alone; and 29Au + 28Bu, seen in infrared spectra alone.", "Only a few kinds of bond are examined in naming a mode's motion, so it may also stretch others.", "The lines are at their harmonic, transverse frequencies. Stability away from Γ wasn't calculated. Intensities are areas, averaged over directions and for a mole of the formula as it's written. A relative one has the largest as 100, and is null where symmetry forbids the line. Brackets give the direction of the field that is absorbed. Only the main shares of the kinetic energy are given.", "The remaining notes are on the crystal's structure and ground state.", "The gap of a halide in r²SCAN is typically 25 to 35% too narrow, by our tests."], "structure": {"cell": {"a": 5.736, "b": 12.905, "c": 8.69, "beta": 90.37}, "sites": [["Ba", "4e", 0.239, 0.2188, 0.4478], ["Ba", "4e", 0.241, 0.5614, 0.322], ["In", "4e", 0.2777, 0.6245, 0.7838], ["F", "4e", 0.0228, 0.6055, 0.5981], ["F", "4e", 0.0241, 0.7511, 0.8025], ["F", "4e", 0.1973, 0.6329, 0.02], ["F", "4e", 0.2132, 0.0376, 0.2796], ["F", "4e", 0.3931, 0.0737, 0.6279], ["F", "4e", 0.4837, 0.7357, 0.2971], ["F", "4e", 0.4861, 0.6067, 0.5797]], "relaxed_in": "r²SCAN", "starting_structure": "a calculated one from the Open Quantum Materials Database"}, "values": {"infrared_active_lines": 57, "strongest_line_cm-1": 238, "its_intensity_km_per_mol": 367, "total_intensity_km_per_mol": 2219, "highest_polar_longitudinal_frequency_cm-1": 457, "lines": [{"frequency_cm-1": 53, "symmetry": "Ag", "relative_intensity": null, "raman_active": true, "kinetic_energy": "Ba 61%, F 20%, In 19%"}, {"frequency_cm-1": 56, "symmetry": "Au (∥ b)", "relative_intensity": 0, "raman_active": false, "kinetic_energy": "Ba 57%, F 29%"}, {"frequency_cm-1": 62, "symmetry": "Ag", "relative_intensity": null, "raman_active": true, "kinetic_energy": "Ba 50%, In 28%, F 22%"}, {"frequency_cm-1": 62, "symmetry": "Au (∥ b)", "relative_intensity": 0, "raman_active": false, "kinetic_energy": "Ba 57%, F 24%, In 19%"}, {"frequency_cm-1": 66, "symmetry": "Ag", "relative_intensity": null, "raman_active": true, "kinetic_energy": "Ba 46%, In 28%, F 26%"}, {"frequency_cm-1": 71, "symmetry": "Ag", "relative_intensity": null, "raman_active": true, "kinetic_energy": "F 58%, Ba 32%"}, {"frequency_cm-1": 72, "symmetry": "Bg", "relative_intensity": null, "raman_active": true, "kinetic_energy": "F 76%"}, {"frequency_cm-1": 80, "symmetry": "Ag", "relative_intensity": null, "raman_active": true, "kinetic_energy": "Ba 65%, F 22%"}, {"frequency_cm-1": 81, "symmetry": "Bu (⊥ b)", "relative_intensity": 1, "raman_active": false, "kinetic_energy": "Ba 80%"}, {"frequency_cm-1": 83, "symmetry": "Bg", "relative_intensity": null, "raman_active": true, "kinetic_energy": "Ba 61%, In 22%, F 17%"}, {"frequency_cm-1": 85, "symmetry": "Au (∥ b)", "relative_intensity": 2, "raman_active": false, "kinetic_energy": "Ba 54%, F 41%"}, {"frequency_cm-1": 86, "symmetry": "Bg", "relative_intensity": null, "raman_active": true, "kinetic_energy": "Ba 62%, F 20%, In 18%"}, {"frequency_cm-1": 87, "symmetry": "Bu (⊥ b)", "relative_intensity": 3, "raman_active": false, "kinetic_energy": "Ba 56%, F 40%"}, {"frequency_cm-1": 89, "symmetry": "Ag", "relative_intensity": null, "raman_active": true, "kinetic_energy": "Ba 70%, F 19%"}, {"frequency_cm-1": 93, "symmetry": "Bg", "relative_intensity": null, "raman_active": true, "kinetic_energy": "Ba 78%, F 16%"}, {"frequency_cm-1": 94, "symmetry": "Bu (⊥ b)", "relative_intensity": 3, "raman_active": false, "kinetic_energy": "Ba 43%, F 31%, In 25%"}, {"frequency_cm-1": 95, "symmetry": "Bg", "relative_intensity": null, "raman_active": true, "kinetic_energy": "Ba 85%"}, {"frequency_cm-1": 98, "symmetry": "Bu (⊥ b)", "relative_intensity": 11, "raman_active": false, "kinetic_energy": "Ba 61%, F 32%"}, {"frequency_cm-1": 99, "symmetry": "Au (∥ b)", "relative_intensity": 4, "raman_active": false, "kinetic_energy": "Ba 75%, F 22%"}, {"frequency_cm-1": 100, "symmetry": "Bg", "relative_intensity": null, "raman_active": true, "kinetic_energy": "Ba 84%"}, {"frequency_cm-1": 101, "symmetry": "Au (∥ b)", "relative_intensity": 2, "raman_active": false, "kinetic_energy": "F 53%, Ba 36%"}, {"frequency_cm-1": 105, "symmetry": "Bg", "relative_intensity": null, "raman_active": true, "kinetic_energy": "Ba 43%, F 39%, In 18%"}, {"frequency_cm-1": 108, "symmetry": "Ag", "relative_intensity": null, "raman_active": true, "kinetic_energy": "Ba 89%"}, {"frequency_cm-1": 114, "symmetry": "Bu (⊥ b)", "relative_intensity": 8, "raman_active": false, "kinetic_energy": "Ba 72%, F 22%"}, {"frequency_cm-1": 115, "symmetry": "Au (∥ b)", "relative_intensity": 3, "raman_active": false, "kinetic_energy": "In 38%, Ba 35%, F 27%", "motion": "shifts InF₇ groups"}, {"frequency_cm-1": 117, "symmetry": "Bg", "relative_intensity": null, "raman_active": true, "kinetic_energy": "In 34%, F 33%, Ba 32%", "motion": "shifts InF₇ groups"}, {"frequency_cm-1": 121, "symmetry": "Ag", "relative_intensity": null, "raman_active": true, "kinetic_energy": "F 47%, Ba 43%"}, {"frequency_cm-1": 125, "symmetry": "Bu (⊥ b)", "relative_intensity": 22, "raman_active": false, "kinetic_energy": "F 41%, Ba 31%, In 28%"}, {"frequency_cm-1": 127, "symmetry": "Au (∥ b)", "relative_intensity": 0, "raman_active": false, "kinetic_energy": "Ba 51%, F 37%"}, {"frequency_cm-1": 128, "symmetry": "Bu (⊥ b)", "relative_intensity": 5, "raman_active": false, "kinetic_energy": "Ba 55%, F 43%"}, {"frequency_cm-1": 131, "symmetry": "Bg", "relative_intensity": null, "raman_active": true, "kinetic_energy": "In 40%, F 38%, Ba 22%"}, {"frequency_cm-1": 133, "symmetry": "Au (∥ b)", "relative_intensity": 3, "raman_active": false, "kinetic_energy": "Ba 49%, F 37%"}, {"frequency_cm-1": 141, "symmetry": "Ag", "relative_intensity": null, "raman_active": true, "kinetic_energy": "Ba 55%, F 32%"}, {"frequency_cm-1": 141, "symmetry": "Au (∥ b)", "relative_intensity": 11, "raman_active": false, "kinetic_energy": "F 55%, Ba 38%"}, {"frequency_cm-1": 141, "symmetry": "Bg", "relative_intensity": null, "raman_active": true, "kinetic_energy": "F 83%", "motion": "turns InF₇ groups"}, {"frequency_cm-1": 143, "symmetry": "Ag", "relative_intensity": null, "raman_active": true, "kinetic_energy": "F 71%, Ba 17%"}, {"frequency_cm-1": 144, "symmetry": "Bu (⊥ b)", "relative_intensity": 14, "raman_active": false, "kinetic_energy": "F 58%, Ba 24%, In 18%"}, {"frequency_cm-1": 150, "symmetry": "Au (∥ b)", "relative_intensity": 3, "raman_active": false, "kinetic_energy": "F 46%, Ba 41%"}, {"frequency_cm-1": 151, "symmetry": "Bu (⊥ b)", "relative_intensity": 12, "raman_active": false, "kinetic_energy": "F 54%, In 24%, Ba 22%"}, {"frequency_cm-1": 155, "symmetry": "Ag", "relative_intensity": null, "raman_active": true, "kinetic_energy": "F 69%, Ba 17%", "motion": "turns InF₇ groups"}, {"frequency_cm-1": 157, "symmetry": "Bg", "relative_intensity": null, "raman_active": true, "kinetic_energy": "Ba 68%, F 24%"}, {"frequency_cm-1": 159, "symmetry": "Au (∥ b)", "relative_intensity": 0, "raman_active": false, "kinetic_energy": "F 97%", "motion": "bends InF₇ groups"}, {"frequency_cm-1": 162, "symmetry": "Au (∥ b)", "relative_intensity": 6, "raman_active": false, "kinetic_energy": "F 81%"}, {"frequency_cm-1": 165, "symmetry": "Bu (⊥ b)", "relative_intensity": 2, "raman_active": false, "kinetic_energy": "F 84%", "motion": "bends InF₇ groups"}, {"frequency_cm-1": 167, "symmetry": "Bg", "relative_intensity": null, "raman_active": true, "kinetic_energy": "F 97%", "motion": "bends InF₇ groups"}, {"frequency_cm-1": 171, "symmetry": "Bu (⊥ b)", "relative_intensity": 0, "raman_active": false, "kinetic_energy": "F 94%", "motion": "bends InF₇ groups"}, {"frequency_cm-1": 174, "symmetry": "Ag", "relative_intensity": null, "raman_active": true, "kinetic_energy": "F 79%"}, {"frequency_cm-1": 175, "symmetry": "Bg", "relative_intensity": null, "raman_active": true, "kinetic_energy": "F 95%", "motion": "bends InF₇ groups"}, {"frequency_cm-1": 179, "symmetry": "Bu (⊥ b)", "relative_intensity": 3, "raman_active": false, "kinetic_energy": "F 87%"}, {"frequency_cm-1": 180, "symmetry": "Ag", "relative_intensity": null, "raman_active": true, "kinetic_energy": "F 79%"}, {"frequency_cm-1": 180, "symmetry": "Au (∥ b)", "relative_intensity": 3, "raman_active": false, "kinetic_energy": "F 85%"}, {"frequency_cm-1": 181, "symmetry": "Bu (⊥ b)", "relative_intensity": 0, "raman_active": false, "kinetic_energy": "F 82%"}, {"frequency_cm-1": 184, "symmetry": "Bg", "relative_intensity": null, "raman_active": true, "kinetic_energy": "F 94%"}, {"frequency_cm-1": 185, "symmetry": "Ag", "relative_intensity": null, "raman_active": true, "kinetic_energy": "F 92%"}, {"frequency_cm-1": 188, "symmetry": "Au (∥ b)", "relative_intensity": 7, "raman_active": false, "kinetic_energy": "F 80%, Ba 15%"}, {"frequency_cm-1": 190, "symmetry": "Bg", "relative_intensity": null, "raman_active": true, "kinetic_energy": "F 72%, Ba 18%"}, {"frequency_cm-1": 191, "symmetry": "Ag", "relative_intensity": null, "raman_active": true, "kinetic_energy": "F 98%"}, {"frequency_cm-1": 212, "symmetry": "Bu (⊥ b)", "relative_intensity": 12, "raman_active": false, "kinetic_energy": "F 87%", "motion": "bends InF₇ groups"}, {"frequency_cm-1": 217, "symmetry": "Au (∥ b)", "relative_intensity": 15, "raman_active": false, "kinetic_energy": "F 81%, In 17%", "motion": "bends InF₇ groups"}, {"frequency_cm-1": 221, "symmetry": "Bu (⊥ b)", "relative_intensity": 10, "raman_active": false, "kinetic_energy": "F 90%", "motion": "bends InF₇ groups"}, {"frequency_cm-1": 222, "symmetry": "Ag", "relative_intensity": null, "raman_active": true, "kinetic_energy": "F 92%", "motion": "bends InF₇ groups"}, {"frequency_cm-1": 226, "symmetry": "Ag", "relative_intensity": null, "raman_active": true, "kinetic_energy": "F 90%"}, {"frequency_cm-1": 227, "symmetry": "Au (∥ b)", "relative_intensity": 27, "raman_active": false, "kinetic_energy": "F 75%, In 22%"}, {"frequency_cm-1": 229, "symmetry": "Bg", "relative_intensity": null, "raman_active": true, "kinetic_energy": "F 80%, In 19%", "motion": "bends InF₇ groups"}, {"frequency_cm-1": 235, "symmetry": "Bu (⊥ b)", "relative_intensity": 64, "raman_active": false, "kinetic_energy": "F 78%, In 19%", "motion": "bends InF₇ groups"}, {"frequency_cm-1": 237, "symmetry": "Au (∥ b)", "relative_intensity": 10, "raman_active": false, "kinetic_energy": "F 69%, In 30%", "motion": "bends InF₇ groups"}, {"frequency_cm-1": 238, "symmetry": "Bu (⊥ b)", "relative_intensity": 100, "raman_active": false, "kinetic_energy": "F 70%, In 28%", "motion": "bends InF₇ groups"}, {"frequency_cm-1": 239, "symmetry": "Bg", "relative_intensity": null, "raman_active": true, "kinetic_energy": "F 89%"}, {"frequency_cm-1": 241, "symmetry": "Ag", "relative_intensity": null, "raman_active": true, "kinetic_energy": "F 67%, In 29%", "motion": "bends InF₇ groups"}, {"frequency_cm-1": 244, "symmetry": "Bg", "relative_intensity": null, "raman_active": true, "kinetic_energy": "F 91%", "motion": "stretches In–F antisymmetrically"}, {"frequency_cm-1": 248, "symmetry": "Au (∥ b)", "relative_intensity": 11, "raman_active": false, "kinetic_energy": "F 92%", "motion": "bends InF₇ groups"}, {"frequency_cm-1": 252, "symmetry": "Ag", "relative_intensity": null, "raman_active": true, "kinetic_energy": "F 77%, In 19%", "motion": "bends InF₇ groups"}, {"frequency_cm-1": 258, "symmetry": "Bg", "relative_intensity": null, "raman_active": true, "kinetic_energy": "F 97%", "motion": "bends InF₇ groups"}, {"frequency_cm-1": 262, "symmetry": "Ag", "relative_intensity": null, "raman_active": true, "kinetic_energy": "F 99%", "motion": "bends InF₇ groups"}, {"frequency_cm-1": 262, "symmetry": "Bu (⊥ b)", "relative_intensity": 15, "raman_active": false, "kinetic_energy": "F 97%", "motion": "bends InF₇ groups"}, {"frequency_cm-1": 270, "symmetry": "Au (∥ b)", "relative_intensity": 20, "raman_active": false, "kinetic_energy": "F 96%", "motion": "stretches In–F antisymmetrically"}, {"frequency_cm-1": 274, "symmetry": "Bu (⊥ b)", "relative_intensity": 13, "raman_active": false, "kinetic_energy": "F 98%"}, {"frequency_cm-1": 280, "symmetry": "Bg", "relative_intensity": null, "raman_active": true, "kinetic_energy": "F 93%", "motion": "bends InF₇ groups"}, {"frequency_cm-1": 284, "symmetry": "Au (∥ b)", "relative_intensity": 17, "raman_active": false, "kinetic_energy": "F 95%", "motion": "bends InF₇ groups"}, {"frequency_cm-1": 288, "symmetry": "Ag", "relative_intensity": null, "raman_active": true, "kinetic_energy": "F 95%", "motion": "bends InF₇ groups"}, {"frequency_cm-1": 291, "symmetry": "Ag", "relative_intensity": null, "raman_active": true, "kinetic_energy": "F 85%", "motion": "bends InF₇ groups"}, {"frequency_cm-1": 291, "symmetry": "Bg", "relative_intensity": null, "raman_active": true, "kinetic_energy": "F 97%", "motion": "stretches In–F antisymmetrically"}, {"frequency_cm-1": 294, "symmetry": "Au (∥ b)", "relative_intensity": 3, "raman_active": false, "kinetic_energy": "F 97%"}, {"frequency_cm-1": 294, "symmetry": "Bu (⊥ b)", "relative_intensity": 7, "raman_active": false, "kinetic_energy": "F 93%", "motion": "bends InF₇ groups"}, {"frequency_cm-1": 302, "symmetry": "Bg", "relative_intensity": null, "raman_active": true, "kinetic_energy": "F 96%"}, {"frequency_cm-1": 303, "symmetry": "Au (∥ b)", "relative_intensity": 0, "raman_active": false, "kinetic_energy": "F 98%", "motion": "bends InF₇ groups"}, {"frequency_cm-1": 303, "symmetry": "Ag", "relative_intensity": null, "raman_active": true, "kinetic_energy": "F 98%", "motion": "stretches In–F antisymmetrically"}, {"frequency_cm-1": 306, "symmetry": "Bg", "relative_intensity": null, "raman_active": true, "kinetic_energy": "F 98%", "motion": "bends InF₇ groups"}, {"frequency_cm-1": 310, "symmetry": "Bu (⊥ b)", "relative_intensity": 5, "raman_active": false, "kinetic_energy": "F 99%"}, {"frequency_cm-1": 313, "symmetry": "Ag", "relative_intensity": null, "raman_active": true, "kinetic_energy": "F 98%", "motion": "bends InF₇ groups"}, {"frequency_cm-1": 315, "symmetry": "Bu (⊥ b)", "relative_intensity": 1, "raman_active": false, "kinetic_energy": "F 99%", "motion": "bends InF₇ groups"}, {"frequency_cm-1": 321, "symmetry": "Ag", "relative_intensity": null, "raman_active": true, "kinetic_energy": "F 99%", "motion": "stretches In–F antisymmetrically"}, {"frequency_cm-1": 325, "symmetry": "Bg", "relative_intensity": null, "raman_active": true, "kinetic_energy": "F 98%", "motion": "bends InF₇ groups"}, {"frequency_cm-1": 325, "symmetry": "Au (∥ b)", "relative_intensity": 1, "raman_active": false, "kinetic_energy": "F 100%", "motion": "stretches In–F antisymmetrically"}, {"frequency_cm-1": 337, "symmetry": "Au (∥ b)", "relative_intensity": 0, "raman_active": false, "kinetic_energy": "F 98%", "motion": "bends InF₇ groups"}, {"frequency_cm-1": 339, "symmetry": "Bg", "relative_intensity": null, "raman_active": true, "kinetic_energy": "F 99%", "motion": "bends InF₇ groups"}, {"frequency_cm-1": 344, "symmetry": "Bu (⊥ b)", "relative_intensity": 7, "raman_active": false, "kinetic_energy": "F 97%", "motion": "bends InF₇ groups"}, {"frequency_cm-1": 349, "symmetry": "Bu (⊥ b)", "relative_intensity": 7, "raman_active": false, "kinetic_energy": "F 98%", "motion": "bends InF₇ groups"}, {"frequency_cm-1": 351, "symmetry": "Ag", "relative_intensity": null, "raman_active": true, "kinetic_energy": "F 95%", "motion": "bends InF₇ groups"}, {"frequency_cm-1": 357, "symmetry": "Au (∥ b)", "relative_intensity": 29, "raman_active": false, "kinetic_energy": "F 90%", "motion": "stretches In–F antisymmetrically"}, {"frequency_cm-1": 361, "symmetry": "Bg", "relative_intensity": null, "raman_active": true, "kinetic_energy": "F 93%"}, {"frequency_cm-1": 367, "symmetry": "Ag", "relative_intensity": null, "raman_active": true, "kinetic_energy": "F 88%", "motion": "stretches In–F antisymmetrically"}, {"frequency_cm-1": 367, "symmetry": "Au (∥ b)", "relative_intensity": 10, "raman_active": false, "kinetic_energy": "F 95%"}, {"frequency_cm-1": 372, "symmetry": "Bu (⊥ b)", "relative_intensity": 23, "raman_active": false, "kinetic_energy": "F 92%", "motion": "stretches In–F antisymmetrically"}, {"frequency_cm-1": 375, "symmetry": "Bg", "relative_intensity": null, "raman_active": true, "kinetic_energy": "F 91%", "motion": "stretches In–F antisymmetrically"}, {"frequency_cm-1": 381, "symmetry": "Ag", "relative_intensity": null, "raman_active": true, "kinetic_energy": "F 92%", "motion": "stretches In–F antisymmetrically"}, {"frequency_cm-1": 382, "symmetry": "Au (∥ b)", "relative_intensity": 5, "raman_active": false, "kinetic_energy": "F 92%", "motion": "stretches In–F antisymmetrically"}, {"frequency_cm-1": 391, "symmetry": "Bu (⊥ b)", "relative_intensity": 42, "raman_active": false, "kinetic_energy": "F 88%", "motion": "stretches In–F antisymmetrically"}, {"frequency_cm-1": 393, "symmetry": "Bg", "relative_intensity": null, "raman_active": true, "kinetic_energy": "F 81%, In 18%", "motion": "stretches In–F antisymmetrically"}, {"frequency_cm-1": 394, "symmetry": "Ag", "relative_intensity": null, "raman_active": true, "kinetic_energy": "F 86%", "motion": "stretches In–F antisymmetrically"}, {"frequency_cm-1": 402, "symmetry": "Au (∥ b)", "relative_intensity": 10, "raman_active": false, "kinetic_energy": "F 86%", "motion": "stretches In–F antisymmetrically"}, {"frequency_cm-1": 410, "symmetry": "Bg", "relative_intensity": null, "raman_active": true, "kinetic_energy": "F 81%, In 18%", "motion": "stretches In–F antisymmetrically"}, {"frequency_cm-1": 430, "symmetry": "Bu (⊥ b)", "relative_intensity": 5, "raman_active": false, "kinetic_energy": "F 83%, In 16%", "motion": "stretches In–F antisymmetrically"}, {"frequency_cm-1": 450, "symmetry": "Ag", "relative_intensity": null, "raman_active": true, "kinetic_energy": "F 99%", "motion": "stretches In–F symmetrically"}, {"frequency_cm-1": 450, "symmetry": "Bg", "relative_intensity": null, "raman_active": true, "kinetic_energy": "F 97%", "motion": "stretches In–F symmetrically"}, {"frequency_cm-1": 450, "symmetry": "Au (∥ b)", "relative_intensity": 0, "raman_active": false, "kinetic_energy": "F 98%", "motion": "stretches In–F symmetrically"}, {"frequency_cm-1": 451, "symmetry": "Bu (⊥ b)", "relative_intensity": 1, "raman_active": false, "kinetic_energy": "F 97%", "motion": "stretches In–F symmetrically"}]}, "ground_state": {"method": "r²SCAN", "program": "dft", "energy_above_hull_meV_per_atom": 4, "magnetic_order": "none"}, "notes_on_the_results": {"notes": ["The Born charges, as means over directions and each element's atoms, are 2.66 for Ba, 3.20 for In and −1.22 for F. A line's dipole needn't follow from the mean Born charges, since their principal values run from −1.62 to −0.76 for F."]}, "run_times": {"this_property": ["r²SCAN DFPT Γ-point phonons, permittivity and Born charges with their ground state (40 atoms, 16 k-points, further k-points of its own for the field's response): 3.6 min on 16 vCPUs (Intel Xeon)."]}}